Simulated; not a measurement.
{"formula": "C2H4N2O2", "space_group": "P2_1/c", "property": "band gap", "method": {"name": "HSE06, without phonons or spin–orbit coupling, but for the values that name the coupling", "program": "dft", "known_error": ""}, "notes": ["HSE06's band edges were sought on its k-mesh, at points where the ground state's bands lie at or near their edges, and where its own levels pointed to a narrower gap. So a place that symmetry doesn't fix is usually taken from those bands, and is only rough.", "Coordinates of k are in the reciprocal axes of the conventional cell."], "caution": "The crystal's structure or ground state is in some doubt; see the notes after the results.", "values": {"band_gap_eV": 3.21, "gap_type": "indirect", "valence_top_at": "near k = (0.11, 0, 0.11)", "conduction_bottom_at": "zone-boundary point k = (0.5, 0, 0)", "least_direct_gap_eV": 3.29, "least_direct_gap_at": "near k = (0.49, 0, 0.08)", "band_gap_with_spin_orbit_eV": 3.21}, "structure": {"cell": {"a": 5.34, "b": 10.108, "c": 6.508, "beta": 96.14}, "sites": [["C", "4e", 0.1264, 0.1691, 0.1021], ["C", "4e", 0.3215, 0.0906, 0.1897], ["H", "4e", -0.038, 0.1179, 0.0289], ["H", "4e", 0.0425, 0.657, 0.9805], ["H", "4e", 0.2574, 0.1447, 0.6582], ["H", "4e", 0.3125, -0.0158, 0.189], ["O", "4e", 0.2914, 0.5618, 0.1391], ["O", "4e", 0.4268, 0.7363, 0.6945], ["N", "4e", 0.1115, 0.2016, 0.5974], ["N", "4e", 0.4602, 0.6414, 0.2122]], "relaxed_in": "r²SCAN+rVV10", "starting_structure": "a measured one from the Crystallography Open Database"}, "ground_state": {"method": "r²SCAN+rVV10", "program": "dft", "energy_above_hull_meV_per_atom": 459, "band_gap_eV": 2.43, "magnetic_order": "none"}, "notes_on_the_results": {"notes": ["Spin–orbit coupling doesn't change the gap in r²SCAN on this structure, and so is taken not to change HSE06's.", "The remaining notes are on the crystal's structure and ground state.", "Its volume ends 10% smaller than in the measured structure from which it began. The calculation leaves out thermal and zero-point expansion.", "Another structure of this formula, a measured one (COD 2311095) in space group P2_1/c too, made of separate C₂H₄O₂N₂ molecules whose atoms are bonded differently, lies 227 meV per atom below the crystal."]}, "run_times": {"this_property": ["HSE06 single point with band energies (40 atoms, 45 k-points, bands at 9 k-points): 25 s on 16 vCPUs (AMD EPYC).", "r²SCAN single point (40 atoms, 36 k-points): 15 s on 4 vCPUs (Intel Xeon).", "r²SCAN single point (40 atoms, 120 k-points): 11 s on 16 vCPUs (Intel Xeon).", "r²SCAN single point with band energies, 3 runs (40 atoms, 36 k-points): from 6 s (bands at 32 k-points) to 22 s (bands at 93 k-points) on 16 vCPUs (Intel Xeon), summing to 43 s.", "r²SCAN+SOC single point with band energies (40 atoms, 36 k-points, with a search for the band edges over many further k-points): 31 s on 16 vCPUs (Intel Xeon).", "Together these used 30 vCPU-minutes.", "Of these, the runs added for a study of the band edges with spin–orbit coupling (methods run: r²SCAN, r²SCAN+SOC) used 24 vCPU-minutes.", "A calculation may also rest on runs that weren't added for it."]}}